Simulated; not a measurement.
{"formula": "La3Ni8In", "space_group": "R3m", "property": "electric field gradients and quadrupole couplings", "method": {"name": "r²SCAN", "program": "our DFT code", "known_error": "In our tests on 74 crystals, 83 quadrupole couplings of various elements lay typically 10% from the measured ones, and within 25% four times in five, though small ones can be far off."}, "notes": ["The gradients are for atoms at rest. Vzz is the tensor's principal value of largest size. A coupling is the size of eQVzz/h, for the isotope's tabulated quadrupole moment Q (Stone, IAEA, INDC(NDS)-0833, 2021). A site's number counts its element's sites in the structure's order.", "Spin–orbit coupling is left out, which can move the gradients at and beside In. In our tests it moved some heavy elements' by next to nothing, and Bi's in Bi₂Se₃ by over half.", "The gradient at Ni1, Ni2, Ni3 and Ni4 is less sure than the known error says. In our repeats of gradients over 0.3 × 10²¹ V/m² that passed our other checks, our DFT code's and VASP's sizes differed by over a quarter at 17 of 48 sites of Ni and 12 of 44 of Ir, against 4% of all others."], "caution": "Some of these results are doubtful; see the notes after them.", "structure": {"cell": {"a": 5.089, "c": 25.179}, "sites": [["La", "3a", 0, 0, 0], ["La", "3a", 0, 0, 0.1261], ["La", "3a", 0, 0, 0.5067], ["Ni", "3a", 0, 0, 0.3138], ["Ni", "3a", 0, 0, 0.8146], ["Ni", "9b", 0.1668, 0.8332, 0.9002], ["Ni", "9b", 0.1685, 0.8315, 0.3959], ["In", "3a", 0, 0, 0.6293]], "relaxed_in": "r²SCAN", "starting_structure": "a calculated one from the Alexandria database"}, "values": {"sites": {"La1": {"Vzz_1e21_V_per_m2": 13.3, "asymmetry": 0.0, "isotope": "139La", "quadrupole_coupling_size_MHz": 66.4, "highest_NQR_line_MHz": 14.2}, "La2": {"Vzz_1e21_V_per_m2": -1.17, "asymmetry": 0.0, "isotope": "139La", "quadrupole_coupling_size_MHz": 5.83, "highest_NQR_line_MHz": 1.25}, "La3": {"Vzz_1e21_V_per_m2": -11.8, "asymmetry": 0.0, "isotope": "139La", "quadrupole_coupling_size_MHz": 59.0, "highest_NQR_line_MHz": 12.6}, "Ni1": {"Vzz_1e21_V_per_m2": -2.55, "asymmetry": 0.0, "isotope": "61Ni", "quadrupole_coupling_size_MHz": 9.97, "highest_NQR_line_MHz": 4.98}, "Ni2": {"Vzz_1e21_V_per_m2": -5.05, "asymmetry": 0.0, "isotope": "61Ni", "quadrupole_coupling_size_MHz": 19.8, "highest_NQR_line_MHz": 9.89}, "Ni3": {"Vzz_1e21_V_per_m2": -3.96, "asymmetry": 0.29, "isotope": "61Ni", "quadrupole_coupling_size_MHz": 15.5, "highest_NQR_line_MHz": 7.86}, "Ni4": {"Vzz_1e21_V_per_m2": -4.12, "asymmetry": 0.98, "isotope": "61Ni", "quadrupole_coupling_size_MHz": 16.1, "highest_NQR_line_MHz": 9.27}, "In": {"Vzz_1e21_V_per_m2": -0.22, "asymmetry": 0.0, "Vzz_axis": "along c (towards a neighbouring La)", "isotope": "115In", "quadrupole_coupling_size_MHz": 4.11, "highest_NQR_line_MHz": 0.686}}}, "ground_state": {"method": "r²SCAN", "program": "our DFT code", "energy_above_hull_meV_per_atom": 65, "magnetic_order": "none"}, "notes_on_the_results": {"notes": ["By Löwdin's projections, In's p orbital along the axis of Vzz holds 0.78 electrons, and the two across it 0.78 each on average. These counts move charge from anions to cations, so they compare only between sites with like neighbours, and to about 0.03 electron. In our tests an imbalance of under 0.2 electron followed the gradient poorly.", "At La1, La2, La3, Ni1, Ni2, Ni3 and Ni4, a coarser mesh of k-points may change the gradient by up to a quarter, or by 0.04 × 10²¹ V/m² where it is small.", "Where the asymmetry is near 1, Vzz's sign and axis say little."]}, "run_times": {"this_property": ["Our DFT code, r²SCAN single point with electric field gradients (12 atoms, 1,323 k-points): 37 s on 16 vCPUs (AMD EPYC).", "Our DFT code, r²SCAN single point with electric field gradients (12 atoms, 500 k-points): 66 s on 4 vCPUs (AMD EPYC).", "Our DFT code, r²SCAN single point (12 atoms, 500 k-points): 2.0 min on 4 vCPUs (Intel Xeon).", "Together these used 22 vCPU-minutes."]}}